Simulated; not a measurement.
{"reaction": "InCl2(OAc) → InCl2 + OAc", "what": "Loss of OAc from (acetato)dichloroindium as a radical, in the gas", "ligands": {"OAc": "acetato"}, "about": "Each species is calculated as one uncharged molecule in vacuum, in its lowest form found, whatever its form in a real solid, liquid or vapour. Molecules are chosen to fill series, and some have never been made.", "series": ["Loss of OAc from MCl2(OAc) as a radical, in the gas", "Loss of X from InCl2X as a radical, in the gas", "Loss of OAc from In(OAc)Z2 as a radical, in the gas"], "method": {"program": "The DFT code, in Gaussian basis sets, with all electrons and scalar relativity (X2C).", "structures": "Shapes, conformers and spins were searched with the learned potential OrbMol-v2. The lowest few of each spin were then relaxed in PBE0-D3(BJ), which also gave the harmonic vibrations. That used x2c-TZVPPall on C and H, and the energies' basis on other atoms.", "energies": "Single points on those structures, each with a search for lower electronic states, in x2c-TZVPPall (quadruple zeta from K on) with added diffuse functions, and with no counterpoise correction. Open shells are unrestricted, and so is a singlet where that lowers it. Each species has the spin that is lowest in ωB97M-V, which is the main method. ωB97M(2) is a double hybrid.", "CCSD(T)": "On restricted Hartree–Fock orbitals, in x2c-TZVPPall, plus MP2's change on going to x2c-QZVPPall with added diffuse functions. Hf to Hg instead have cc-pwCVTZ-PP and cc-pwCVQZ-PP, with core potentials. The valence is correlated, with any shells just under it, and the rest is frozen. It isn't extrapolated to a complete basis. Where CCSD(T)'s reference wasn't Hartree–Fock's lowest determinant, both runs of MP2 kept that reference, by maximum overlap. ", "thermal_terms": "An ideal gas at 1 bar, of rigid rotors with PBE0-D3(BJ)'s unscaled harmonic vibrations. The entropy of modes under about 100 cm⁻¹ is damped by Grimme's formula. Only one conformer counts, so entropies and free energies of floppy molecules are rough. All the methods share these terms, and the spin–orbit shift.", "charges_and_bond_orders": "Intrinsic charges and spin populations come from the DFT code's own form of intrinsic atomic orbitals, and bond orders are Wiberg–Mayer indices in similar orbitals.", "spin_orbit_coupling": "Its shift is that of self-consistent two-component PBE0, in a triple-zeta basis with spin–orbit core potentials on heavy atoms. A light degenerate radical has its first-order lowering instead, and a free F, Cl or Br atom has its hydride's shift plus that lowering (an atom's from the DFT code's built-in PBE atom)."}, "check_against_measurements": "This reaction counts as unchecked, as the check had too few cases like it. On 36 measured main-group bond enthalpies (nearly all to H, halogens or alkyls, and none of them to Ga or In), ωB97M-V is off by a mean of 10 kJ/mol (3.1%), and passes the marks that were set beforehand.", "check_of_the_search": "Of 139 random reactions that were searched again, with 2.5 times the effort and other random starts, 0 of 263 species and 2 of 32 saddles came out over 4 kJ/mol lower. The largest fall in a barrier was 41 kJ/mol (13%). The reaction enthalpies moved by a mean of 0.1 kJ/mol (0.04%). That leaves out 1 whose repeat hadn't ended.", "doubts": ["Some of these results are doubtful; see the notes after them."], "products_less_reactants": {"enthalpy_at_298_K_kJ_per_mol": {"ωB97M-V": 402.7, "PBE0-D3(BJ)": 369.6, "r²SCAN-D4": 358.3, "ωB97M(2)": 403.5, "CCSD(T)": 401.7}, "agreement": "The 5 values agree on its sign. They span 45 kJ/mol, or 11% of ωB97M-V's.", "its_parts_kJ_per_mol": {"ωB97M-V electronic energy": 413.7, "spin–orbit shift": -0.1, "PBE0-D3(BJ) zero-point energy": -11.6, "heating to 298 K": 0.8}, "PBE0-D3(BJ)_entropy_at_298_K_J_per_mol_K": 188, "ωB97M-V_Gibbs_energy_at_1_bar_kJ_per_mol": {"298 K": 347, "500 K": 307, "700 K": 268}, "D3(BJ)_dispersion's_part_of_PBE0's_value_kJ_per_mol": 7.1}, "the_broken_bond_in_PBE0-D3(BJ)": {"ligand": "OAc", "binds": "by 2 of its 2 possible donor atoms", "distances_Å": {"In–O": [2.17, 2.171]}, "sum_of_those_bonds'_orders": 0.76, "ligand's_intrinsic_charge_e": -0.44, "ligand's_Bader_charge_e": -0.63, "electronic_energy_to_part_the_unrelaxed_fragments_kJ_per_mol": 395, "their_relaxation_afterwards_kJ_per_mol": {"the rest": -4, "the ligand": -12}}, "ceilings_on_the_rate": {"method": "A rough ceiling, as no path was searched: the equilibrium constant, times the rate at which the two products would rejoin if every collision of hard spheres 5 Å across did so, and at most kT/h. A barrier to rejoining, a change of spin or the need to line up makes the real rate lower, perhaps by powers of ten. It's the forward rate alone, in the high-pressure limit, so a small molecule at a reactor's pressure can be far slower, and a surface far faster. The rates aren't checked against measurements, and an error of 10 kJ/mol changes one 8-fold at 300 °C. The methods share their entropies, whose error can be tenfold too, and isn't in the spread.", "200 °C": {"log10_of_the_rate_per_s": {"ωB97M-V": -24.7, "PBE0-D3(BJ)": -21.1, "r²SCAN-D4": -19.8, "ωB97M(2)": -24.8, "CCSD(T)": -24.6}, "spread_across_methods_in_powers_of_ten": 5.0, "in_ωB97M-V": {"set_by": "the products' parting", "ΔH_kJ_per_mol": 401, "log10_of_the_prefactor_of_exp(−ΔH/RT)_per_s": 19.5}}, "300 °C": {"log10_of_the_rate_per_s": {"ωB97M-V": -17.0, "PBE0-D3(BJ)": -14.0, "r²SCAN-D4": -12.9, "ωB97M(2)": -17.0, "CCSD(T)": -16.9}, "spread_across_methods_in_powers_of_ten": 4.1, "in_ωB97M-V": {"set_by": "the products' parting", "ΔH_kJ_per_mol": 400, "log10_of_the_prefactor_of_exp(−ΔH/RT)_per_s": 19.5}}, "400 °C": {"log10_of_the_rate_per_s": {"ωB97M-V": -11.5, "PBE0-D3(BJ)": -9.0, "r²SCAN-D4": -8.1, "ωB97M(2)": -11.6, "CCSD(T)": -11.4}, "spread_across_methods_in_powers_of_ten": 3.5, "in_ωB97M-V": {"set_by": "the products' parting", "ΔH_kJ_per_mol": 399, "log10_of_the_prefactor_of_exp(−ΔH/RT)_per_s": 19.4}}}, "species": [{"species": "InCl2(OAc)", "name": "(acetato)dichloroindium", "formula": "C2H3Cl2InO2", "spin": "singlet", "starts_relaxed": {"by the learned potential": 24, "by DFT, until clearly higher": 1}, "in_PBE0-D3(BJ)": {"bonds_to_the_centre": [{"ligand": "Cl", "count": 2, "distances_Å": {"In–Cl": 2.3}, "bond_order": 0.92, "relaxed_force_constant_N_per_m": 228, "ligand's_intrinsic_charge_e": -0.36}, {"ligand": "OAc", "count": 1, "binds": "by 2 of its 2 possible donor atoms", "distances_Å": {"In–O": [2.17, 2.171]}, "sum_of_those_bonds'_orders": 0.76, "ligand's_intrinsic_charge_e": -0.44}], "angles_degrees": {"Cl–In–Cl": [124], "Cl–In–O": [114], "O–In–O": [60]}, "centre's_charge_e": {"intrinsic": 1.16, "Bader": 1.76}, "dipole_moment_D": 3.5, "highest_filled_level_eV": -9.13, "orbital_gap_eV": 7.02, "zero_point_energy_kJ_per_mol": 141.1, "entropy_at_298_K_J_per_mol_K": 409, "strongest_harmonic_infrared_bands_[cm⁻¹,km/mol]": [[396, 72], [731, 66], [1446, 64], [1520, 240], [1571, 218]], "atoms_Å": "In 0.000 0.000 0.000; Cl 1.944 0.508 -1.119; Cl -1.760 1.463 0.227; O 0.271 -1.324 1.698; C -0.222 -2.286 1.035; C -0.384 -3.627 1.658; O -0.598 -2.081 -0.158; H -1.383 -3.674 2.098; H 0.346 -3.770 2.450; H -0.309 -4.406 0.903"}}, {"species": "InCl2", "name": "indium dichloride", "formula": "Cl2In", "spin": "doublet", "⟨S²⟩_in_ωB97M-V": 0.755, "starts_relaxed": {"by the learned potential": 8, "by DFT, until clearly higher": 3}, "in_PBE0-D3(BJ)": {"bonds_to_the_centre": [{"ligand": "Cl", "count": 2, "distances_Å": {"In–Cl": 2.352}, "bond_order": 0.95, "relaxed_force_constant_N_per_m": 178, "ligand's_intrinsic_charge_e": -0.36}], "angles_degrees": {"Cl–In–Cl": [119]}, "centre's_charge_e": {"intrinsic": 0.72, "Bader": 1.12}, "centre's_intrinsic_spin_population": 0.67, "dipole_moment_D": 2.57, "highest_filled_level_eV": -7.11, "orbital_gap_eV": 2.65, "zero_point_energy_kJ_per_mol": 4.5, "entropy_at_298_K_J_per_mol_K": 312, "strongest_harmonic_infrared_bands_[cm⁻¹,km/mol]": [[320, 19], [349, 82]], "atoms_Å": "In 0.000 0.000 0.000; Cl -2.211 -0.617 0.513; Cl 1.285 -1.389 -1.397"}}, {"species": "OAc", "name": "the neutral radical of the acetato ligand", "formula": "C2H3O2", "smiles": "CC([O])=O", "spin": "doublet", "⟨S²⟩_in_ωB97M-V": 0.757}], "notes_on_the_results": {"doubts": ["The DFT code warned of OAc in CCSD(T) (other roots, reference not lowest), so that method's value is less sure."]}, "run_times": ["search over shapes, conformers and spins, with the learned potential OrbMol-v2, 3 runs (3 to 10 atoms): 12 to 41 s each on 4 vCPUs (AMD EPYC).", "PBE0-D3(BJ) relaxations and vibrations, in the DFT code, 3 runs (3 to 10 atoms): 73 to 297 s each on 4 vCPUs (AMD EPYC).", "single points in four functionals, with PBE0's charges and bond orders, in the DFT code, 3 runs (3 to 10 atoms): 21 to 131 s each on 4 vCPUs (AMD EPYC).", "PBE0 single points without and with spin–orbit coupling, in the DFT code, 3 runs (3 to 10 atoms): 17 to 23 s each on 4 vCPUs (AMD EPYC).", "CCSD(T) in a triple-zeta basis, and MP2 in a quadruple-zeta one, in the DFT code (10 atoms): 80 s on 16 vCPUs (AMD EPYC).", "CCSD(T) in a triple-zeta basis, and MP2 in a quadruple-zeta one, in the DFT code, 3 runs (3 to 7 atoms): 14 to 77 s each on 8 vCPUs (AMD EPYC, Intel Xeon).", "PBE0-D3(BJ) single points of the two unrelaxed fragments, in the DFT code (3 atoms): 10 s on 4 vCPUs (AMD EPYC)."]}